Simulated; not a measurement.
{"formula": "Tl5Nb2S4Cl9", "space_group": "Immm", "property": "spin–orbit splittings at the band edges", "method": {"name": "r²SCAN with spin–orbit coupling", "program": "dft", "known_error": "In our tests on 11 semiconductors with no atom heavier than tellurium, r²SCAN's split-off energies were typically 5% under the measured ones (in Carrier and Wei, arXiv:cond-mat/0403409), while its gaps are usually too narrow, and its spin splittings have had only one test against measurement (Sakano et al., arXiv:1205.3005)."}, "notes": ["The bands, and so the gap, were made self-consistent with spin–orbit coupling, with no atom moved.", "The crystal has an inversion, which with time reversal keeps every level twofold, so no band's spins are split.", "Coordinates of k are in the reciprocal axes of the conventional cell.", "The remaining notes are on the crystal's structure and ground state.", "The gap in r²SCAN+rVV10 is typically 20 to 30% too narrow, by our tests."], "values": {"r²SCAN_gap_without_the_coupling_eV": 1.68, "r²SCAN_gap_with_the_coupling_eV": 1.67, "valence_top_at": "near k = (0.54, 0.01, 0.03)", "conduction_bottom_at": "zone-boundary point k = (0.5, 0.5, 0.5)", "valence_spin_splitting_meV": 0, "valence_spin_splitting_coefficient_α_eV_Å": 0, "conduction_spin_splitting_meV": 0, "conduction_spin_splitting_coefficient_α_eV_Å": 0}, "structure": {"cell": {"a": 6.939, "b": 9.411, "c": 15.686}, "sites": [["Tl", "2a", 0, 0, 0], ["Tl", "8l", 0, 0.2834, 0.3343], ["Nb", "4j", 0.5, 0, 0.4079], ["S", "8n", 0.2558, 0.3932, 0], ["Cl", "2b", 0, 0.5, 0.5], ["Cl", "8l", 0, 0.2343, 0.1379], ["Cl", "8m", 0.2525, 0, 0.2891]], "relaxed_in": "r²SCAN+rVV10", "starting_structure": "a calculated one from the Materials Project"}, "ground_state": {"method": "r²SCAN+rVV10", "program": "dft", "energy_above_hull_meV_per_atom": 0, "magnetic_order": "none"}, "notes_on_the_results": {"notes": ["Without the coupling, neither edge is a threefold level that lies clear of the other bands, so no split-off energy is given."]}, "run_times": {"this_property": ["r²SCAN single point, 2 runs (20 atoms): 16 s (24 k-points) and 28 s (80 k-points) on 4 vCPUs (AMD EPYC).", "r²SCAN single point with band energies, 2 runs (20 atoms, 24 k-points): 11 s (bands at 34 k-points) and 12 s (bands at 47 k-points) on 16 vCPUs (AMD EPYC).", "r²SCAN single point with band energies (20 atoms, 24 k-points, bands at 9 k-points): 23 s on 4 vCPUs (AMD EPYC).", "r²SCAN+SOC single point with band energies (20 atoms, 24 k-points, with a search for the band edges over many further k-points): 33 s on 16 vCPUs (AMD EPYC).", "Together these used 19 vCPU-minutes."]}}